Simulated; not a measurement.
{"formula": "MnV2Te6", "space_group": "C2/m", "property": "Bader charges", "method": {"name": "r²SCAN+rVV10, with Bader's analysis of the density", "program": "our DFT code", "known_error": "In our tests on over 100 crystals, our DFT code's and VASP's mean charges of an element differed by 0.01 e in the median, and by about 0.3 e at most, in perchlorates, where our DFT code's match a calculation with all the electrons."}, "notes": ["Sites are numbered by element in the order of the structure's list, and are given only where an element's atoms differ by 0.05 e or more.", "A Bader charge is not an oxidation state: in a salt it's usually smaller, and in an alloy it also counts how the atoms share the space.", "Our own script averages the atoms' charges, and gives any maximum of the density on a bond between two like atoms of a non-metal or metalloid to those atoms.", "Electrons between the atoms, as in an electride, count as an atom's unless the density has a maximum there.", "The values leave out spin–orbit coupling.", "The remaining notes are on the crystal's structure and ground state.", "r²SCAN+rVV10 can give a metal moments that are too large, or that the real one lacks, and can choose the wrong order."], "caution": "The crystal's structure or ground state is in some doubt; see the notes after the results.", "values": {"mean_charges_e": {"Mn": 0.82, "V": 1.13, "Te": -0.51}, "charges_of_unlike_sites_e": {"Te1": -0.49, "Te2": -0.62, "Te3": -0.43}, "mean_basin_volumes_Å3": {"Mn": 12.2, "V": 11.5, "Te": 33.4}}, "structure": {"cell": {"a": 14.327, "b": 3.721, "c": 9.123, "beta": 104.57}, "sites": [["Mn", "2a", 0, 0, 0], ["V", "4i", 0.3194, 0, 0.6425], ["Te", "4i", 0.0363, 0, 0.3053], ["Te", "4i", 0.317, 0, 0.3495], ["Te", "4i", 0.3614, 0, 0.9569]], "relaxed_in": "r²SCAN+rVV10", "starting_structure": "a calculated one from the Open Quantum Materials Database"}, "ground_state": {"method": "r²SCAN+rVV10", "program": "our DFT code", "energy_above_hull_meV_per_atom": 53, "magnetic_order": "antiferromagnetic", "kind_of_order_is_decided_in_this_method": false}, "notes_on_the_results": {"notes": ["The remaining notes are on the crystal's structure and ground state.", "The crystal's relaxation moved far from the starting structure.", "The magnetic order is undecided, since the lowest states are too close to rank with confidence."]}, "run_times": {"this_property": ["Our DFT code, r²SCAN+rVV10 single point with Bader charges (18 atoms, 216 k-points, spin-polarised): 1.8 min on 16 vCPUs (AMD EPYC)."]}}